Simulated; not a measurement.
{"series": "CH3C(O)2CHC(CH2)O* + O* → CH3C(O)2CC(CH2)O* + OH*, on the clean faces of conductors", "what_changes": "the face", "about": "These values are gathered from the members' own records, and the series may have further members that aren't given here. A pair of members is compared in the methods that have both. The methods disagree on it if two put it in opposite orders, each by more than any stated margin, and it's otherwise too close to tell if one is within that margin. Signs are counted likewise. A percentage is null where the mean size is within the margin. Agreement between methods doesn't show that they're right.", "quantities": [{"quantity": "the reaction's energy, in eV", "methods_and_checks": ["Plane-wave PAW DFT. rev-vdW-DF2 made the structures and vibrations, from starts that learned potentials proposed, and r²SCAN+rVV10, optB88-vdW and RPBE are single points on those structures. optB88-vdW is close kin to rev-vdW-DF2, so their agreement shows little, and RPBE has no dispersion, so it binds large fragments too weakly. A star marks what is adsorbed. Each fragment is alone in its cell on a clean face, where a film that grows is crowded and rough. Energies are electronic, with no zero-point energy unless they say so. Against 9 binding energies of H, O and small molecules on Ru, Rh and Ir, derived from measurements, the mean absolute error was 0.33 eV (29% of the mean size) in rev-vdW-DF2, 0.49 (43%) in r²SCAN+rVV10, 0.33 (29%) in optB88-vdW and 0.29 (25%) in RPBE. In rev-vdW-DF2, all of them were too strong. RPBE's error is mostly that of NH₃ and two alkanes, which it binds too weakly or not at all. In rev-vdW-DF2, 7 differences between them of over 0.2 eV (0.61 on average) were 25% off, and 100% had the right sign. So rev-vdW-DF2 missed our pass mark (0.2 eV and 25%, with differences under 50% off and 85% right in sign). Trends between faces are barely tested. No measured case had a halogen, a precursor or a large ligand, or was on Mo or a compound."], "members": [{"member": "Mo(111)", "rev-vdW-DF2": 0.53, "r²SCAN+rVV10": 0.42, "optB88-vdW": 0.62, "RPBE": 0.48}, {"member": "Rh(211)", "rev-vdW-DF2": -0.1, "r²SCAN+rVV10": -0.09, "optB88-vdW": -0.08, "RPBE": -0.13}], "agreement": {"margin": 0.05, "all methods but RPBE": {"on_each_member's_sign": {"agree": 2, "disagree": 0}, "on_each_pair's_order": {"agree": 1, "disagree": 0}}, "all methods": {"on_each_member's_sign": {"agree": 2, "disagree": 0}, "on_each_pair's_order": {"agree": 1, "disagree": 0}}, "r²SCAN+rVV10 against rev-vdW-DF2": {"on_each_member's_sign": {"agree": 2, "disagree": 0}, "on_each_pair's_order": {"agree": 1, "disagree": 0}, "mean_difference": -0.05, "mean_absolute_difference_as_percent_of_the_mean_size": 19.0, "mean_absolute_difference_in_changes_between_members_as_percent_of_their_mean_size": 19.0}, "optB88-vdW against rev-vdW-DF2": {"on_each_member's_sign": {"agree": 2, "disagree": 0}, "on_each_pair's_order": {"agree": 1, "disagree": 0}, "mean_difference": 0.055, "mean_absolute_difference_as_percent_of_the_mean_size": 17.5, "mean_absolute_difference_in_changes_between_members_as_percent_of_their_mean_size": 11.1}, "RPBE against rev-vdW-DF2": {"on_each_member's_sign": {"agree": 2, "disagree": 0}, "on_each_pair's_order": {"agree": 1, "disagree": 0}, "mean_difference": -0.04, "mean_absolute_difference_as_percent_of_the_mean_size": 12.7, "mean_absolute_difference_in_changes_between_members_as_percent_of_their_mean_size": 3.2}}}, {"quantity": "the barrier, as the rise from the reactants to the highest of them, the top and the products, in eV", "methods_and_checks": ["Plane-wave PAW DFT. rev-vdW-DF2 made the structures and vibrations, from starts that learned potentials proposed, and r²SCAN+rVV10, optB88-vdW and RPBE are single points on those structures. optB88-vdW is close kin to rev-vdW-DF2, so their agreement shows little, and RPBE has no dispersion, so it binds large fragments too weakly. A star marks what is adsorbed. Each fragment is alone in its cell on a clean face, where a film that grows is crowded and rough. Energies are electronic, with no zero-point energy unless they say so. Against 15 barriers of small molecules on Ru, Rh, Ir and NiAl, derived from measurements (three are those of functionals that match molecular beams, one of them RPBE), the mean absolute error was 0.41 eV (46% of the mean size) in rev-vdW-DF2, 0.50 (55%) in r²SCAN+rVV10, 0.35 (39%) in optB88-vdW and 0.16 (18%) in RPBE. On average rev-vdW-DF2 put the 7 from the gas 0.56 eV (77%) too low, the 5 splittings on the surface 0.29 eV (31%) too low and the 3 recombinations 0.28 eV (22%) too high. In rev-vdW-DF2, 29 differences between them of over 0.2 eV (0.87 on average) were 58% off, and 86% had the right sign. So rev-vdW-DF2 missed our pass mark (0.2 eV and 25%, with differences under 50% off and 85% right in sign). RPBE met it. Trends between faces are barely tested. No measured case had a halogen, a precursor or a large ligand, or was on Mo or a silicide."], "members": [{"member": "Mo(111)", "rev-vdW-DF2": 1.63, "r²SCAN+rVV10": 1.68, "optB88-vdW": 1.74, "RPBE": 1.64}, {"member": "Rh(211)", "rev-vdW-DF2": 1.64, "r²SCAN+rVV10": 1.71, "optB88-vdW": 1.69, "RPBE": 1.8}], "agreement": {"margin": 0.05, "all methods but RPBE": {"on_each_member's_sign": {"agree": 2, "disagree": 0}, "on_each_pair's_order": {"agree": 0, "disagree": 0, "too_close_to_tell": 1}}, "all methods": {"on_each_member's_sign": {"agree": 2, "disagree": 0}, "on_each_pair's_order": {"agree": 0, "disagree": 0, "too_close_to_tell": 1}}, "r²SCAN+rVV10 against rev-vdW-DF2": {"on_each_member's_sign": {"agree": 2, "disagree": 0}, "on_each_pair's_order": {"agree": 0, "disagree": 0, "too_close_to_tell": 1}, "mean_difference": 0.06, "mean_absolute_difference_as_percent_of_the_mean_size": 3.7, "mean_absolute_difference_in_changes_between_members_as_percent_of_their_mean_size": null}, "optB88-vdW against rev-vdW-DF2": {"on_each_member's_sign": {"agree": 2, "disagree": 0}, "on_each_pair's_order": {"agree": 0, "disagree": 0, "too_close_to_tell": 1}, "mean_difference": 0.08, "mean_absolute_difference_as_percent_of_the_mean_size": 4.9, "mean_absolute_difference_in_changes_between_members_as_percent_of_their_mean_size": null}, "RPBE against rev-vdW-DF2": {"on_each_member's_sign": {"agree": 2, "disagree": 0}, "on_each_pair's_order": {"agree": 0, "disagree": 0, "too_close_to_tell": 1}, "mean_difference": 0.085, "mean_absolute_difference_as_percent_of_the_mean_size": 5.2, "mean_absolute_difference_in_changes_between_members_as_percent_of_their_mean_size": null}}}]}